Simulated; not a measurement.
{"formula": "K2CuHCl6", "space_group": "P2_1/c", "property": "spin–orbit splittings at the band edges", "method": {"name": "r²SCAN with spin–orbit coupling", "program": "dft", "known_error": "In our tests on 11 semiconductors with no atom heavier than tellurium, r²SCAN's split-off energies were typically 5% under the measured ones (in Carrier and Wei, arXiv:cond-mat/0403409), while its gaps are usually too narrow, and its spin splittings have had only one test against measurement (Sakano et al., arXiv:1205.3005)."}, "notes": ["The bands, and so the gap, were made self-consistent with spin–orbit coupling, with no atom moved.", "The crystal has an inversion, which with time reversal keeps every level twofold, so no band's spins are split.", "Coordinates of k are in the reciprocal axes of the conventional cell."], "caution": "The crystal's structure or ground state is in some doubt; see the notes after the results.", "values": {"r²SCAN_gap_without_the_coupling_eV": 1.07, "r²SCAN_gap_with_the_coupling_eV": 1.07, "valence_top_at": "zone-boundary point k = (0.5, 0, −0.5)", "conduction_bottom_at": "Γ", "valence_spin_splitting_meV": 0, "valence_spin_splitting_coefficient_α_eV_Å": 0, "conduction_spin_splitting_meV": 0, "conduction_spin_splitting_coefficient_α_eV_Å": 0}, "structure": {"cell": {"a": 7.643, "b": 6.255, "c": 11.363, "beta": 116.61}, "sites": [["K", "4e", 0.2637, -0.0132, 0.7656], ["Cu", "2a", 0, 0, 0], ["H", "2d", 0.5, 0, 0.5], ["Cl", "4e", 0.1431, 0.4899, 0.7129], ["Cl", "4e", 0.158, 0.2193, 0.4939], ["Cl", "4e", 0.4021, 0.6995, 0.0312]], "relaxed_in": "r²SCAN+rVV10", "starting_structure": "a calculated one from the Alexandria database"}, "ground_state": {"method": "r²SCAN+rVV10", "program": "dft", "energy_above_hull_meV_per_atom": 28, "magnetic_order": "none"}, "notes_on_the_results": {"notes": ["Without the coupling, neither edge is a threefold level that lies clear of the other bands, so no split-off energy is given.", "The remaining notes are on the crystal's structure and ground state.", "At its size, the gap in r²SCAN+rVV10 is typically 20 to 40% too narrow, by our tests, and can be under half the real one."]}, "run_times": {"this_property": ["r²SCAN single point (20 atoms, 24 k-points): 17 s on 4 vCPUs (Intel Xeon).", "r²SCAN single point (20 atoms, 80 k-points): 5 s on 16 vCPUs (AMD EPYC).", "r²SCAN single point with band energies, 2 runs (20 atoms, 24 k-points): 13 s (bands at 20 k-points) and 38 s (bands at 64 k-points) on 16 vCPUs (Intel Xeon).", "r²SCAN+SOC single point with band energies (20 atoms, 24 k-points, with a search for the band edges over many further k-points): 11 s on 16 vCPUs (AMD EPYC).", "Together these used 19 vCPU-minutes."]}}